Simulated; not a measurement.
{"formula": "NbCo4Ga3", "space_group": "R-3m", "property": "magnetocrystalline anisotropy and orbital moments", "method": {"name": "r²SCAN with spin–orbit coupling, in the projected form, by second variation, summed by tetrahedra", "program": "dft", "known_error": "On 20 ferromagnetic metals in our tests, given their measured structures and orders, it had the measured easy direction for 16 and the anisotropy constant within a factor of two for 10, but another order can reverse its sign. r²SCAN has no unique form for spins that can tilt. On 60 random magnets with small cells, in the DFT code but with smearing, older PAW data and coarser k-meshes, the spin–orbit part in its multicollinear form, which we trust less, differed from the projected form's by a median of 21%, and had the other sign for 6. In the projected form, second variation came within 10% of self-consistent runs for 56 of the 58 of those that had both."}, "notes": ["The anisotropy is for 0 K, and includes the dipolar energy. We haven't tested the orbital moments against measurements.", "An element's sites are numbered as they come in the structure.", "The remaining notes are on the crystal's structure and ground state.", "r²SCAN puts the magnetic metals Cr, Fe and Co too low in energy beside many of their compounds, so one that has been made can seem unstable, most of all where that element is among its competing phases.", "r²SCAN can give a metal moments that are too large, or that the real one lacks, and can choose the wrong order."], "values": {"anisotropy_constant_MJ_per_m3": -0.25, "anisotropy_energy_meV_per_magnetic_atom": -0.038, "easy_plane_at_right_angles_to": "c", "direction_is_clear_of_the_k_point_error": true, "field_that_turns_it_out_of_the_plane_T": 2.0, "spin_magnetisation_T": 0.32, "orbital_moments_μB": {"spins along c": {"Nb": -0.004, "Co1": 0.024, "Co2": 0.031}, "spins along a": {"Nb": 0.004, "Co1": 0.022, "Co2": 0.029}}}, "structure": {"cell": {"a": 4.132, "c": 20.056}, "sites": [["Nb", "3a", 0, 0, 0], ["Co", "6c", 0, 0, 0.1258], ["Co", "6c", 0, 0, 0.3761], ["Ga", "3b", 0, 0, 0.5], ["Ga", "6c", 0, 0, 0.2502]], "relaxed_in": "r²SCAN", "starting_structure": "a calculated one from the Alexandria database"}, "ground_state": {"method": "r²SCAN", "program": "dft", "energy_above_hull_meV_per_atom": 44, "magnetic_order": "ferromagnetic"}, "notes_on_the_results": {"notes": ["Spin–orbit coupling is added to the collinear state by second variation. In r²SCAN the spin moments within atomic spheres are Nb −0.11, Co1 0.73, Co2 0.95, Ga1 −0.03 μB.", "The spins lie in the plane at right angles to c. Along c they cost 0.0379 meV per magnetic atom more, so K = −0.246 MJ/m³, to within about 0.019 from the k-points and how they are summed.", "In meV per magnetic atom, the energy along a less that along c is made of −0.0325 from spin–orbit coupling in second variation with smearing, −0.0055 from removing the smearing and +0.0001 from the dipolar fields between the atoms (without a sample's shape). Half the change in each element's spin–orbit energy is Nb +0.0009, Co −0.0246, Ga −0.0023. That splits what two elements cause together equally between them, and would add up to the first part if second order were exact.", "Orbital moments are means over a site's atoms, projected on orthogonalised (Löwdin) atomic orbitals, in second variation, and positive where parallel to the atom's spin.", "As a magnet it has no easy axis, and so no magnetic hardness.", "The dipolar part is summed over the spin density of the run without spin–orbit coupling. It leaves out each atom's field on itself, taking an atom to be all the points that lie nearest to it.", "In its projected form, r²SCAN sees the spin density only along the direction that is being tested, so a tilt of the spins away from that direction has no exchange field.", "The finest k-mesh has 4,000 points. The directions' energies are summed on it by tetrahedra, which have no smearing but converge more slowly with the k-mesh. The density, the spin and orbital moments and the elements' shares have a Gaussian smearing of 0.1 eV. The PAW data and the cutoff, of 561 eV, are the defaults of the DFT code."]}, "run_times": {"this_property": ["r²SCAN single point (8 atoms, 500 k-points, spin-polarised): 21 s on 4 vCPUs (Intel Xeon).", "NumPy and SciPy, dipolar sum over the spin density: 4 s on 4 vCPUs (Intel Xeon).", "r²SCAN single point with force-theorem magnetic anisotropy, continued from the converged state (8 atoms, 500 k-points, 4,000-point k-mesh for the non-self-consistent bands, spin-polarised): 3.0 min on 4 vCPUs (Intel Xeon).", "Together these used 14 vCPU-minutes."]}}